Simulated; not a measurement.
{"title": "HCl splitting its H–Cl bond, from starts over Mo and O, on Mo(110), with half a layer of O in threefold hollows (2×1)", "sort": "an etchant's dissociation", "process": "chemical etching, by neutral molecules or atoms in a vacuum, with no ions, light or solvent", "equation": "the surface + HCl(g) → Cl (on 3 Mo) + H (on 1 O)", "notation": "A star marks an atom that is bound to the rest of the solid, a dot a dangling bond, and (g) one molecule or atom in the gas.", "surface": "Mo(110), with half a layer of O in threefold hollows (2×1).", "molecules": ["HCl, hydrogen chloride"], "series": [{"series": "A molecule parts over two of the surface's atoms (the proton's relay: none; the surface: Mo(110), with half a layer of O in threefold hollows (2×1); the atoms to which its halves are drawn: Mo and O)", "what_changes": "the etchant", "here": "HCl"}, {"series": "A molecule parts over two of the surface's atoms (the etchant: HCl; the proton's relay: none; the atoms to which its halves are drawn: a cation and O)", "what_changes": "the surface and its site", "here": "Mo(110), with half a layer of O in threefold hollows (2×1); Mo and O"}], "method": {"slab": "The slab was cut from the bulk crystal, with 4 atomic layers. The lowest 2 are held at the bulk's places. For this record DFT relaxed all but the 32 held atoms of the slab's 72 (Mo₆₄O₈), in a periodic cell of 10.89 by 10.89 Å at 109° (1.12 nm²) that is 22.5 Å high.", "dft": "Plane-wave PAW DFT, with a cutoff of 540 eV (around which the plane waves fade out), a 3×3 mesh of k-points centred on Γ, Gaussian smearing of 0.2 eV and a dipole correction. Each gas is one molecule in a box, at the same cutoff. Structures were converged on r²SCAN+rVV10's own forces, to 0.03 eV/Å unless a doubt says otherwise, by our optimiser, in which a learned potential only chooses the next point. Each energy is then a single point with a search for lower electronic states, magnetic ones included. The values in rev-vdW-DF2 and RPBE are such single points on r²SCAN+rVV10's structures, and not those methods' own minima or saddles. RPBE has no dispersion term, so can put a state that dispersion binds, as it does a large adsorbed molecule, far too high.", "search": "Paths were searched with the potential PET-MAD (PET-MAD-S 1.6, learned from r²SCAN without spin), with D3(BJ) added. From 6 choices of reacting atoms it relaxed 80 poses with the bonds half made, tried to climb from 8 of them to saddles, and drove the bonds from 10 other starts, and found 10 paths, repeats included. The choices were of these sorts: over two bonded atoms; over two atoms that aren't bonded. One of the lowest paths was then tried in DFT. A lower path, or another reaction altogether, may exist. Any barrier between the gas and the path's start wasn't searched for in DFT. Beside those counts, a second search from 28 new starts, with another learned potential, offered DFT two further paths.", "zero_point_terms": "They are harmonic, from the vibrations of 7 atoms at and around the reacting bonds, with all the others held."}, "known_errors": ["This sort of step hasn't been checked against measurements. Where 17 saddles from the same search were set against experiments, mostly for small molecules on silicon and metals, r²SCAN+rVV10's energy from the gas was off by 0.38 eV on average (70% of their mean size), and too low in 16. In a related check of 14 measured bonds of H, O, Cl and I atoms to metals, r²SCAN+rVV10 overbound by a mean 12% (28% in the four with a halogen), where RPBE erred by 5%.", "In a random 44 steps with a whole barrier, a harder search from another seed moved that by a mean 0.04 eV (3%), and lowered no highest saddle by over 0.05 eV, but in two it found only a barrier 0.3 or 0.5 eV (5 or 48%) higher. Of eight with a partial or stray path, it lowered one by 1.05 eV (75% of those barriers' mean). Of 11 with no barrier, it gave a saddle in one. ", "Energies are electronic ones, extrapolated to no smearing, with no zero-point, thermal or entropy terms and no spin–orbit coupling. They hold for this slab and coverage, and the slab's size wasn't varied for this case."], "doubts": ["The pattern of O is borrowed from W(110)."], "reacting_bonds": {"mechanism_searched": "The molecule's Cl is drawn towards Mo, but may end elsewhere. Its H is drawn towards O, but may end elsewhere.", "site_and_mechanism": "over two atoms that aren't bonded", "bonds_to_break": ["Cl73–H74"], "pairs_that_the_search_drew_together": ["Mo49–Cl73", "O68–H74"]}, "outcome": "No barrier was found along this path. DFT followed it downhill to the reacted state. It starts 0.25 eV below the reactants apart, with the gas's nearest atom 2.7 Å from one of the surface's. The gas can also stay whole, as the adsorbed complex, and the barrier from that is unknown.", "values": [{"quantity": "barrier from the path's start to its end", "definition": "No saddle was found, in r²SCAN+rVV10. The other methods didn't test that.", "eV": {"r²SCAN+rVV10": 0.0}}, {"quantity": "adsorption energy", "definition": "The energy of the adsorbed complex less that of the reactants apart. It's negative where the gas binds, before it reacts. Only places near the reacting sites were searched.", "eV": {"r²SCAN+rVV10": -0.42, "rev-vdW-DF2": -0.34, "RPBE": 0.14}, "agreement": "The slab's 2 methods with dispersion agree on the sign, and span 0.08 eV, or 19% of r²SCAN+rVV10's value. RPBE, without dispersion, has the opposite sign to r²SCAN+rVV10.", "zero_point_term_to_add_eV": {"r²SCAN+rVV10": 0.05}}, {"quantity": "reaction energy", "definition": "The energy of the path's end less that of the reactants apart. It's negative where the step releases energy. The product is the minimum in which this path ends, and may not be the lowest.", "eV": {"r²SCAN+rVV10": -1.54, "rev-vdW-DF2": -1.31, "RPBE": -0.59}, "agreement": "The slab's 2 methods with dispersion agree on the sign, and span 0.23 eV, or 15% of r²SCAN+rVV10's value. RPBE, without dispersion, has the same sign as r²SCAN+rVV10.", "zero_point_term_to_add_eV": {"r²SCAN+rVV10": 0.14}}], "states": {"about": "All of these are r²SCAN+rVV10's, unless a key names another method. An atom's number is its place in the cell, and a bonded neighbour is any atom within about 1.3 times the sum of the covalent radii, which at a saddle can be a mere contact. Energies count from the surface before the step, with any arriving gas far away. Stiff vibrations are the harmonic ones above 1300 cm⁻¹, of the atoms around the reacting bonds alone. Where a molecule has no bound empty level, its LUMO is a state of its box. A d band's centre is taken from 10 eV below the Fermi level to 5 eV above. The dipole is the whole cell's, and is positive where its positive end is on top.", "in_order": [{"state": "the surface before the step", "is": "a minimum", "bonded_neighbours_Å": {"Mo49": "O65 2.02, 10 Mo at 2.60 to 3.18", "O68": "Mo52 2.02, Mo53 2.04, Mo56 2.05"}, "bader_charges_e": {"Mo49": 0.37, "O68": -1.09}, "work_function_eV": 5.17, "d_band_centres_from_the_fermi_level_eV": {"Mo49": -0.53}, "dipole_e_Å": -0.25}, {"state": "the arriving gas", "is": "a molecule of HCl", "lengths_Å": {"Cl73–H74": 1.28}, "stiff_vibrations_per_cm": [2974], "bonded_neighbours_Å": {"Cl73": "H74 1.28", "H74": "Cl73 1.28"}, "bader_charges_e": {"Cl73": -0.29, "H74": 0.29}, "homo_lumo_gap_eV": {"r²SCAN+rVV10": 7.77}}, {"state": "the adsorbed complex", "is": "a minimum off the path, the lowest that was found with the gas whole, which may lie at another site", "energy_eV": -0.42, "lengths_Å": {"Cl73–H74": 1.31, "Cl73–Mo57": 2.98, "Cl73–Mo53": 3.33}, "stiff_vibrations_per_cm": [2603], "bonded_neighbours_Å": {"Mo53": "O65 2.04, O68 2.07, 10 Mo at 2.60 to 3.17", "Mo57": "O69 2.05, 10 Mo at 2.60 to 3.21, Cl73 2.98", "Cl73": "H74 1.31, Mo57 2.98", "H74": "Cl73 1.31"}, "bader_charges_e": {"Mo53": 0.61, "Mo57": 0.44, "Cl73": -0.34, "H74": 0.37, "sum over the atoms from the gas": 0.03}, "work_function_eV": 4.95, "dipole_e_Å": -0.11, "other_bonds_since_the_reactants": "Mo57–Cl73 formed"}, {"state": "the path's start", "is": "no minimum, but the point from which DFT's free relaxation began, as the potential's search placed it", "energy_eV": -0.25, "lengths_Å": {"Cl73–H74": 1.28, "Mo49–Cl73": 4.15, "O68–H74": 2.67}}, {"state": "the path's end", "is": "a minimum", "energy_eV": -1.54, "lengths_Å": {"Cl73–H74": 2.72, "Mo49–Cl73": 2.68, "O68–H74": 0.97}, "stiff_vibrations_per_cm": [3754], "bonded_neighbours_Å": {"Mo49": "O65 2.09, 10 Mo at 2.62 to 3.20, Cl73 2.68", "O68": "H74 0.97, Mo56 2.08, Mo53 2.15, Mo52 2.24", "Cl73": "Mo52 2.49, Mo64 2.62, Mo49 2.68", "H74": "O68 0.97"}, "bader_charges_e": {"Mo49": 0.45, "O68": -1.23, "Cl73": -0.58, "H74": 0.63, "sum over the atoms from the gas": 0.04}, "work_function_eV": 4.78, "dipole_e_Å": -0.01, "other_bonds_since_the_reactants": "Mo52–Cl73 and Mo64–Cl73 formed"}]}, "structures": {"about": "Positions in Å of the reacting groups and the atoms that hold them, with the vacuum along +z. The minima and saddles are r²SCAN+rVV10's. The slab is periodic in its plane, so two bonded atoms may be printed a cell apart.", "the path's start": "Mo49 3.52 5.21 12.64; Mo52 4.43 2.65 12.64; Mo53 6.37 5.11 12.70; Mo56 7.28 2.54 12.70; Mo64 1.84 2.54 12.70; O68 5.85 3.49 13.83; Cl73 3.77 4.15 16.65; H74 4.95 4.35 16.18", "the path's end": "Mo49 3.49 5.21 12.68; Mo52 4.43 2.58 12.70; Mo53 6.37 5.13 12.66; Mo56 7.32 2.52 12.68; Mo64 1.80 2.55 12.70; O68 6.02 3.48 14.00; Cl73 3.23 3.46 14.70; H74 5.94 3.50 14.96"}, "run_times": ["search for the step's paths with the learned potential PET-MAD and D3(BJ) (74 atoms): 395 s on 16 vCPUs (AMD EPYC).", "starts for a second search with the learned potential PET-MAD and D3(BJ) (74 atoms): 244 s on 8 vCPUs (AMD EPYC).", "searches for saddles and their ends with a learned potential, and not DFT (74 atoms): 18 s on one shared H100.", "single points on a second search's paths with the learned potential PET-MAD and D3(BJ) (74 atoms): 40 s on 4 vCPUs (AMD EPYC).", "r²SCAN+rVV10 relaxation, with the learned potential PET-MAD choosing the steps, 3 runs (72 to 74 atoms): 106 to 660 s each on 16 vCPUs (AMD EPYC).", "r²SCAN+rVV10 single point, with a search for lower electronic states, 5 runs (72 to 74 atoms): 595 to 983 s each on 16 vCPUs (Intel Xeon).", "r²SCAN+rVV10 relaxation of a molecule in the DFT code, with the learned potential PET-MAD choosing the steps (2 atoms): 11 s on 8 vCPUs (AMD EPYC).", "r²SCAN+rVV10 single point of a molecule in the DFT code, with a search for lower electronic states (2 atoms): 15 s on 8 vCPUs (AMD EPYC).", "r²SCAN+rVV10 search for saddles and their ends in the DFT code, with the learned potential PET-MAD choosing the steps (74 atoms): 837 s on 16 vCPUs (AMD EPYC).", "rev-vdW-DF2 single point of a molecule in the DFT code, with a search for lower electronic states (2 atoms): 12 s on 8 vCPUs (AMD EPYC).", "RPBE single point of a molecule in the DFT code, with a search for lower electronic states (2 atoms): 6 s on 8 vCPUs (AMD EPYC).", "rev-vdW-DF2 single point, with a search for lower electronic states (72 atoms): 361 s on 16 vCPUs (Intel Xeon).", "RPBE single point, with a search for lower electronic states (72 atoms): 232 s on 16 vCPUs (AMD EPYC).", "rev-vdW-DF2 single points on 2 structures in the DFT code, with a search for lower electronic states (74 atoms): 490 s on 16 vCPUs (AMD EPYC).", "RPBE single points on 2 structures in the DFT code, with a search for lower electronic states (74 atoms): 476 s on 16 vCPUs (AMD EPYC).", "r²SCAN+rVV10 force constants by finite differences in the DFT code, 3 runs (72 to 74 atoms): 933 to 1,687 s each on 16 vCPUs (AMD EPYC, Intel Xeon).", "r²SCAN+rVV10 force constants by finite differences in the DFT code (2 atoms): 27 s on 8 vCPUs (AMD EPYC)."]}